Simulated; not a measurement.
{"formula": "Rb5ErMo4O16", "space_group": "P2/c", "property": "band gap", "method": {"name": "HSE06, without phonons or spin–orbit coupling", "program": "our DFT code"}, "notes": ["Real 4f levels can lie within the gap, and absorb light below it.", "Coordinates of k are in the reciprocal axes of the conventional cell.", "The remaining notes are on the crystal's structure and ground state.", "Er is calculated as trivalent, with its 4f electrons held in the core, so their moment and levels are left out. Its PAW file is pslibrary's, regenerated with an added f projector that was set by agreement with VASP."], "structure": {"cell": {"a": 11.505, "b": 8.019, "c": 11.17, "beta": 113.53}, "sites": [["Rb", "2e", 0, 0.113, 0.25], ["Rb", "4g", 0.089, 0.3707, 0.6437], ["Rb", "4g", 0.3919, 0.1545, 0.8423], ["Er", "2f", 0.5, 0.409, 0.25], ["Mo", "4g", 0.2133, 0.1532, 0.0542], ["Mo", "4g", 0.3022, 0.3516, 0.4432], ["O", "4g", 0.1294, 0.2904, 0.1117], ["O", "4g", 0.1433, 0.4058, 0.3944], ["O", "4g", 0.1495, 0.1736, 0.8832], ["O", "4g", 0.1902, 0.0492, 0.6006], ["O", "4g", 0.3197, 0.142, 0.4147], ["O", "4g", 0.3732, 0.4711, 0.3537], ["O", "4g", 0.3838, 0.388, 0.6159], ["O", "4g", 0.3807, 0.2119, 0.1201]], "relaxed_in": "r²SCAN", "starting_structure": "a calculated one from the Materials Project"}, "values": {"band_gap_eV": 5.6, "gap_type": "indirect, but nearly direct", "valence_top_at": "zone-boundary point k = (0.5, 0.5, 0)", "conduction_bottom_at": "Γ", "least_direct_gap_eV": 5.62, "least_direct_gap_at": "zone-boundary point k = (0, 0.5, 0)"}, "ground_state": {"method": "r²SCAN", "program": "our DFT code", "energy_above_hull_meV_per_atom": 0, "band_gap_eV": 4.5, "magnetic_order_without_4f_moments": "none"}, "notes_on_the_results": {"on_the_method": {"known_error": "In our tests on 35 oxides of early transition metals to which it gave over 4 eV, HSE06's gap was always wider than the measured one, mostly an edge of absorption, by 1.0 eV on average."}}, "run_times": {"this_property": ["Our DFT code, HSE06 single point with band energies (52 atoms, 9 k-points, bands at 8 k-points): 9.2 min on 32 vCPUs (AMD EPYC)."]}}